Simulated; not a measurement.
{"formula": "PbZnP2O7", "space_group": "P2_1/c", "property": "electronic permittivity and Born charges", "method": {"name": "HSE06 perturbation theory, with the ions held, on the structure from r²SCAN", "program": "dft", "known_error": "In our tests of HSE06 on 19 crystals without moments, the electronic permittivity was typically 2% from the measured one, and at worst 35% too low."}, "notes": ["The indices and the reflectance, at normal incidence, hold well below the gap and above the vibrations, and the polarisability is by Clausius and Mossotti's relation. A single permittivity is a mean over directions, and the single index and the reflectance follow from the mean electronic permittivity. The principal indices are listed lowest first, and the birefringence is their spread.", "Tensors have x along a and y in the plane of a and b, and a Born tensor is that of the atom at its site's listed position, with a row for each direction of the field. An element's sites are numbered in the structure's order.", "The structure's stability wasn't tested in HSE06.", "The values leave out spin–orbit coupling.", "The remaining notes are on the crystal's structure and ground state.", "The gap in r²SCAN is typically 20 to 30% too narrow, by our tests.", "With spin–orbit coupling a gap in r²SCAN is usually too narrow, so it needn't be nearer the real one than the gap without."], "caution": "The crystal's structure or ground state is in some doubt; see the notes after the results.", "values": {"electronic_permittivity": 3.12, "refractive_index": 1.77, "principal_refractive_indices": [1.746, 1.768, 1.789], "birefringence": 0.043, "reflectance_below_the_gap": 0.077, "electronic_polarisability_Å3_per_formula_unit": 14.1, "electronic_permittivity_tensor": [[3.19, 0, -0.03], [0, 3.12, 0], [-0.03, 0, 3.05]], "born_charges_e": [{"site": "Pb", "mean": 3.35, "tensor": [[3.58, -0.05, -0.01], [0.1, 3.51, 0.23], [-0.06, -0.06, 2.96]]}, {"site": "Zn", "mean": 2.39, "tensor": [[2.29, 0.14, -0.32], [0.2, 2.52, 0.1], [-0.15, 0.18, 2.37]]}, {"site": "P1", "mean": 3.72, "tensor": [[3.77, 0.06, 0.08], [0.03, 3.48, -0.13], [0.14, 0.54, 3.92]]}, {"site": "P2", "mean": 3.72, "tensor": [[4.0, -0.24, 0.07], [-0.31, 3.68, -0.41], [-0.12, -0.11, 3.47]]}, {"site": "O1", "mean": -1.86, "tensor": [[-1.82, -0.15, -0.44], [-0.15, -1.17, 0.1], [-0.7, 0.07, -2.61]]}, {"site": "O2", "mean": -1.98, "tensor": [[-2.67, 0.27, 0.56], [0.2, -2.17, 0.12], [0.55, 0.06, -1.1]]}, {"site": "O3", "mean": -1.86, "tensor": [[-1.78, -0.27, 0.71], [-0.26, -1.88, 0.43], [0.66, 0.23, -1.93]]}, {"site": "O4", "mean": -1.94, "tensor": [[-2.15, 0.56, -0.47], [0.36, -1.91, 0.14], [-0.34, 0.23, -1.75]]}, {"site": "O5", "mean": -1.81, "tensor": [[-1.01, -0.16, 0.17], [-0.2, -2.3, 1.0], [0.19, 1.11, -2.12]]}, {"site": "O6", "mean": -1.83, "tensor": [[-2.49, -0.24, -0.03], [-0.26, -1.11, -0.01], [0.14, 0.12, -1.89]]}, {"site": "O7", "mean": -1.9, "tensor": [[-1.73, -0.29, -0.31], [-0.36, -2.64, 0.19], [-0.31, 0.24, -1.34]]}]}, "structure": {"cell": {"a": 5.331, "b": 8.298, "c": 13.917, "beta": 112.42}, "sites": [["Pb", "4e", -0.014, 0.1704, 0.2792], ["Zn", "4e", 0.2762, 0.1503, 0.6061], ["P", "4e", 0.3403, 0.6988, 0.0189], ["P", "4e", 0.415, 0.5363, 0.6639], ["O", "4e", 0.1114, 0.6864, 0.912], ["O", "4e", 0.1788, 0.562, 0.6976], ["O", "4e", 0.284, 0.5977, 0.1006], ["O", "4e", 0.3263, 0.1196, 0.7629], ["O", "4e", 0.334, 0.6151, 0.551], ["O", "4e", 0.3775, 0.1665, 0.48], ["O", "4e", 0.4764, 0.1397, 0.1528]], "relaxed_in": "r²SCAN", "starting_structure": "a measured one from the Crystallography Open Database"}, "ground_state": {"method": "r²SCAN", "program": "dft", "energy_above_hull_meV_per_atom": 0, "magnetic_order": "none"}, "notes_on_the_results": {"notes": ["The remaining notes are on the crystal's structure and ground state.", "The ground state's band edges weren't searched for again with spin–orbit coupling, so its gap with that may be too wide."]}, "run_times": {"this_property": ["HSE06 single point (44 atoms, 6 k-points): 51 s on 16 vCPUs (Intel Xeon).", "HSE06 DFPT permittivity and Born charges with their ground state (44 atoms, 6 k-points, further k-points of its own for the field's response): 5.0 min on 16 vCPUs (Intel Xeon).", "Together these used 93 vCPU-minutes."]}}